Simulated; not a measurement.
{"formula": "Li4SrBi2", "space_group": "R-3m", "property": "lattice thermal conductivity", "of": {"temperature_K": 600}, "method": {"name": "the phonons' Boltzmann equation with three-phonon, four-phonon and isotope scattering, and wave-like tunnelling between branches, on forces from r²SCAN", "program": "The DFT code, phono3py 4.13 and FourPhonon 1.3, with our own scripts for the force constants", "known_error": "In our tests near 300 K, some in PBEsol, crystals that were too anharmonic for this method or had imaginary modes came out at 0.3 to 4 times the measured value."}, "notes": ["The crystal is taken as perfectly ordered, and any mixing of its elements on one kind of site, as in a solid solution, would usually lower the conductivity, and greatly if their masses differ widely.", "Wavevectors q are in the reciprocal axes of the conventional cell.", "The vibrations are calculated without spin–orbit coupling, which can shift them with such heavy atoms.", "The remaining notes are on the crystal's structure and ground state.", "Without spin–orbit coupling, the gap in r²SCAN of a compound of Pb, Bi or Po can be far wider than the real one, as it is in PbTe and Bi₂Te₃.", "With spin–orbit coupling a gap in r²SCAN is usually too narrow, so it needn't be nearer the real one than the gap without."], "caution": "Some of these results are doubtful; see the notes after them.", "structure": {"cell": {"a": 4.812, "c": 25.77}, "sites": [["Li", "6c", 0, 0, 0.1366], ["Li", "6c", 0, 0, 0.4286], ["Sr", "3a", 0, 0, 0], ["Bi", "6c", 0, 0, 0.2488]], "relaxed_in": "r²SCAN", "starting_structure": "a calculated one, made by putting other elements into a structure from the Materials Project or the Crystallography Open Database and relaxing it with the learned potential PET-OMat"}, "values": {"conductivity_W_per_m_K": null}, "ground_state": {"method": "r²SCAN", "program": "dft", "energy_above_hull_meV_per_atom": 0, "magnetic_order": "none"}, "notes_on_the_results": {"notes": ["The conductivity isn't settled, since in displacements as large as thermal motion's at 600 K the cubic forces are 31.1% of the harmonic ones, and we trust force constants of the lattice at rest only up to 30%. Its phonons' widths are on average 7.8% of their frequencies. The fitted force constants give no imaginary phonon.", "The solution itself came to 1.10 W/(m K), as a mean over directions. That and the figures below may be far off, and count as no values. In our tests, crystals that were too anharmonic mostly came out at 0.4 to 0.9 times their measured conductivities, but CuI at 4 times. The force constants were fitted to the forces in 114 randomly displaced supercells, with Born charges found by perturbation theory with r²SCAN.", "By direction, the solution came to 1.26 W/(m K) in the plane of a and b, and 0.80 along c.", "The heat capacity is 1.64 MJ/(m³ K). In displacements as large as classical thermal motion's, the cubic forces are 31% of the harmonic ones. The strongest bonds set that figure, which says little of a loosely held atom. Over all the modes, most of which carry little heat, the phonons' widths are on average 7.8% of their frequencies. Four-phonon collisions make 17% of the scattering of those that carry the heat.", "Half of the heat is carried by phonons below 37 cm⁻¹, and nine tenths below 70, in a spectrum that reaches 388 and whose widest gap runs from 335 to 359. Half is carried by free paths of over 16 nm, in modes that hold 1.1% of the heat capacity. Half is carried by phonons that are faster than 1.8 km/s, and half by those that live longer than 8.3 ps. These medians follow whichever modes still carry the heat, so more scattering can raise them.", "By frequency, 15% of the heat is carried below 20 cm⁻¹, and from there, in steps of 10 cm⁻¹, the shares are 23, 18, 15, 10, 8, 4, 1 and 1%, with 5% above 100. By branch, counted from the lowest at each wavevector, the first 6 carry 22, 27, 30, 6, 7 and 3%, and the other 15 together 6%.", "These are the 8 modes with the largest shares of the heat on this mesh of 1,521 wavevectors, each with its number of equivalent wavevectors, its frequency, speed and lifetime, and their joint share: branch 3 at q = (1/13, 0, 0), ×6, 22 cm⁻¹, 3.5 km/s, 17 ps, 4.1%; branch 3 at q = (0, 1/13, 1/3), ×6, 24 cm⁻¹, 3.2 km/s, 19 ps, 3.0%; branch 3 at q = (0, 0, 1/3), ×2, 15 cm⁻¹, 3.3 km/s, 58 ps, 2.8%; branch 2 at q = (1/13, 0, 1/3), ×6, 16 cm⁻¹, 2.2 km/s, 35 ps, 2.6%; branch 3 at q = (1/13, 1/13, 1/3), ×12, 38 cm⁻¹, 2.9 km/s, 12 ps, 2.5%; branch 3 at q = (1/13, 0, 1/3), ×6, 25 cm⁻¹, 3.2 km/s, 14 ps, 2.2%; branch 1 at q = (1/13, 0, 1/3), ×6, 16 cm⁻¹, 2.1 km/s, 28 ps, 1.9%; branch 1 at q = (1/13, 0, 0), ×6, 12 cm⁻¹, 1.9 km/s, 26 ps, 1.8%. The modes nearest Γ also stand for the longer waves that the mesh misses, so their shares, and those of the lowest frequencies, depend on the mesh. The four-phonon rates are sampled at random, so the lifetime and share of a mode that is scattered mostly that way can be far off.", "It would be 21% higher without four-phonon scattering, the same with one isotope of each element, and the same by relaxation times. Tunnelling between modes gives 11% of it, or 0.12 W/(m K), which is left out of the shares of the heat above. Our own correction for the longest sound waves, which phono3py's mesh samples poorly, gives 9% of the conductivity. In grains of 100 nm, whose walls scatter every phonon, it is 0.91 W/(m K), or 83% as much. That includes 0.12 W/(m K) of tunnelling, which was calculated again with the walls' scattering added to the modes' widths. Of the heat in those grains, tunnelling aside, half is carried below 41 cm⁻¹ and nine tenths below 74, and the lowest three branches carry 74%. With tunnelling, the conductivity within such a grain is 1.07 W/(m K) along a, 1.07 along b and 0.59 along c. Tunnelling isn't calculated again for the mean values without four-phonon scattering and with one isotope of each element, but is held at 0.12 W/(m K).", "By the fitted force constants, the lowest optical mode at Γ is 49 cm⁻¹, moving the atoms mostly perpendicular to c, with 97% of its kinetic energy on Bi; and the lowest mode of the waves that double the cell, at q = (0, 0, 3/2), is 29 cm⁻¹, moving the atoms mostly perpendicular to c, with 77% of its kinetic energy on Bi and 21% on Sr. Under 40 cm⁻¹ the fit can be off by tens of cm⁻¹, and can hide a weak instability. A mode can be low because its atoms are heavy, so these shares needn't show which atom is held most loosely.", "At 600 K its phonons are strongly damped. Heat then also shifts their frequencies, which is left out, and can change the value by a third or more.", "A separate calculation of its harmonic spectrum, by frozen waves, found no imaginary mode at its own wavevectors."]}, "run_times": {"this_property": ["Drawing of randomly displaced supercells: 1 s on 4 vCPUs (Intel Xeon).", "r²SCAN single point, 110 runs: from 12 s (21 atoms, 16 k-points) to 38 s (35 atoms, 8 k-points) on 4 vCPUs (Intel Xeon), summing to 44 min.", "r²SCAN single point, 8 runs: from 9 s (28 atoms, 16 k-points) to 38 s (35 atoms, 30 k-points) on 16 vCPUs (Intel Xeon), summing to 2.2 min.", "r²SCAN DFPT permittivity and Born charges with their ground state (7 atoms, 196 k-points, 9×9×9 k-mesh for the density and further k-points of its own for the field's response): 46 s on 16 vCPUs (Intel Xeon).", "phono3py and FourPhonon, phonon Boltzmann transport with three-phonon scattering and randomly sampled four-phonon processes, after a fit of force constants to given forces (7 atoms, 1,521 three-phonon q-points): 3.7 min on 16 vCPUs (AMD EPYC).", "Together these used 4.7 vCPU-hours."]}}